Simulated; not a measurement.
{"what": "the O 1s XPS line at a defect", "defect": "a dangling bond on O, backed by three Hf", "place": "2.0 Å into the amorphous HfO₂ from interface 1, monolayer MoS₂ under amorphous HfO₂", "stack": "amorphous HfO₂ on monolayer MoS₂", "series": ["XPS lines: the dangling bonds of one stack, in a stack of amorphous HfO₂ on monolayer MoS₂", "XPS lines: the dangling bond left at site 191 in a stack of amorphous HfO₂ on monolayer MoS₂, and in stacks of the same bonding, by the sheet's metal"], "model": "The clean cell has 198 atoms and is 12.7 × 11.0 Å in the plane. It repeats 6 Å of monolayer MoS₂ and 13 Å of amorphous HfO₂, with no vacuum. The periodic stack alternates unstrained monolayer MoS₂ with amorphous HfO₂, whose outermost O atoms are 11 Å apart, across van der Waals gaps. One S atom has a weak bond of 2.9 Å to an exposed Hf. The oxide's faces have 2.9 hydroxyl groups per nm². The oxide was melted and quenched alone, between flat walls, on the learned potential NEP89, and then annealed on the learned potential PET-MAD, while a restraint kept the film from polarising along the normal. This one was chosen from 8 that r²SCAN+rVV10 relaxed, by their energies, gaps, built-in fields and odd coordinations. r²SCAN+rVV10 aged it by keeping whichever of 252 local disturbances lowered it without ordering the glass further, and relaxed its atoms and its period. It is one model of many possible local structures.", "method": "XPS binding energies by ΔSCF in VASP 6.6.1, with plane waves to 420 eV and PAW potentials, in the screened hybrid HSE06, the meta-GGA r²SCAN and the GGA PBEsol, each self-consistent. A binding energy is the total energy with one core electron taken from one atom, less the ground state's, with the atoms held. The valence electrons relax about the hole. The hole is spherical and has no spin, and the other core electrons are frozen, so there are no multiplets, spin–orbit splittings, satellites or widths. The structures were relaxed beforehand in our DFT code's HSE06 with D3(BJ). The runs have the one k-point (¼, ¼, ¼). The electron leaves the cell, and the hole's periodic images are removed by this study's own solution of Komsa and Pasquarello's model, with the layers' calculated optical permittivities. That leaves a lone hole at its nearest interface, with the thick layer on each side going on for ever, and with any layer of under 8.5 Å between them as it is. No layer has free carriers. That model has 0.9 Å of vacuum on each side of the monolayer, which best fitted the calculated potential about holes in such stacks. The defect has the lowest form that a search found near its site, from starts that were built by rule or proposed by learned potentials. It's named as it was built, and its bonds show what it became. Only a few of the added and near atoms have a hole. Most near ones were picked for a bond to an added atom or for the largest change of their potential in our DFT code, so they aren't typical. Each charge has the spin that a search for lower electronic states found in our DFT code, and keeps it with the hole. Of the charges that stayed at the defect, those given are up to three that HSE06 has lowest as the Fermi level crosses the gap of monolayer MoS₂, with the one at its top, and the neutral one of a bare O vacancy. None under −4 was tried, and those over +4 only for some impurities and added protons. The defect's own images are removed by that model too, with static permittivities, and its cell is lined up with the clean stack at the far atoms. The PAW files are H, Hf_sv_GW, Mo_sv, O and S_GW. VASP's warning from BRMIX comes once, as a charged cell's run starts from neutral atoms' densities, and is harmless there. Where mixing didn't settle, a run went on by direct minimisation, and any error from FEXCP is that first try's.", "known_errors": "Against measurements, this study's HSE06 values (r²SCAN's at metals) were off on average by 0.32 eV (28.4%) in 55 shifts of atoms at interfaces or defects (with the right sign in 50 of the 51 of 0.3 eV or more), 0.33 eV (12.1%) in 16 shifts between layers (with the right sign in 16 of the 16 of 0.3 eV or more) and 0.42 eV (42% of a typical shift of 1 eV) in 38 lines counted from another element's or from a metal's Fermi level. Our marks are 25% with nine right signs in ten for each of the first two groups, and 0.5 eV for the third. By those, the first misses. Without GeO₂'s values, whose miss led us to change Ge's PAW file, the first group was 0.29 eV (26.6%) off, and the first misses. 49 more measured values have no calculated one. A measured peak's assignment to a bonding is itself often inferred, and some were measured on another shell, as Ga's and Ge's 3d. Of the shifts in the first two groups, O's 12 were 0.50 eV (32.1%) off. As a test of the frozen core, HSE06's shifts between gas molecules were set against all-electron ΔSCF in PySCF: O 1s was, on average over 15 shifts, 0.02 eV (1%) off. In r²SCAN, a cell of twice the area moved six shifts in three clean stacks by up to 0.04 eV (4% of a shift of 1 eV), and a 4 × 4 mesh of k-points by up to 0.01. A shift between two layers includes this model's interface dipole. Its error can only be judged from the band offsets, which have the functional's own error too. Over this study's defects the size checks average 0.02, 0.03 and 0.07 eV at charges 0, ±1 and ±2 (about 9, 3 and 6% of the initial-state changes), though far-reaching forms have none. At ±3 and ±4, where few have one, the correction for the defect's images averages 0.4 eV (25%). No higher charge has one, so those are the least sure. ", "notes": ["With the defect in charge 0, the carrier's largest share is on O99, to which the missing atom wasn't bonded.", "An unpaired electron splits the lines of the atoms that it lies on, and the values are of the mean.", "No value is given where the hole pulls an empty level under the filled ones, and draws electrons into it, which sudden photoemission need not do. That is so in PBEsol for O155 in charge 0, and in r²SCAN and PBEsol for O99 in charge 0.", "No value is given where it wasn't run, as r²SCAN's hole had drawn electrons into an empty level. That is so in HSE06 for O99 in charge 0."], "conventions": "A shift is positive where the binding energy is higher, and counts from a layer's mean line in the clean stack: O 1s from that of the amorphous HfO₂. A mean line is that of the layer's regular inner atoms, with their mean initial state and the mean screening of up to three of them. A shift's initial-state part is that of the core's Kohn–Sham level in the ground state, and its final-state part is the rest, which comes from how the hole is screened. Each binding energy is calculated as a difference from the same line in a gas, and put on an absolute scale by the measured O 1s at 539.9 eV in H₂O (as given in Huang, J. Chem. Theory Comput., 20, 7990, 2024). A shift uses no measured value. The valence edge of monolayer MoS₂ is the lone sheet's, at the layer's middle in the clean stack, in each functional's own bands, and a crystal's includes spin–orbit coupling. Its distance from this cell's last filled level is our DFT code's, with r²SCAN's for PBEsol. A measurement from the Fermi level is higher by that level's height over the edge. An IAO charge is an atom's charge in our DFT code's intrinsic atomic orbitals, in HSE06, without the hole. Atoms keep their numbers in the clean stack. A depth counts from the plane that divides two layers, which an interface's own atoms can lie on either side of. Interface 1 is monolayer MoS₂ under amorphous HfO₂. Interface 2 is monolayer MoS₂ over amorphous HfO₂. Added atoms follow the last. A change is an atom's binding energy with the defect, less its own in the clean stack. Places in Å count from the defect's centre, with z across the layers. A size check is what a cell of twice the area, relaxed again, would add to a line's initial-state part, going by the potential at that atom in our DFT code's HSE06. The values don't include it.", "mean_lines_of_the_clean_stack": [{"line": "O 1s", "layer": "amorphous HfO₂", "inner_atoms": 63, "of_which_a_hole_counts_in_the_mean": 3, "shift_eV": "the zero", "O 1s binding energy from the valence edge of monolayer MoS₂, eV": {"HSE06": 528.33, "r²SCAN": 528.68, "PBEsol": 529.02}, "standard_deviation_of_their_initial_state_shifts_in_PBEsol_eV": 0.26, "slope_of_the_layer's_initial_state_shifts_along_z_in_PBEsol_eV_per_nm": 0.07, "part of the line that is screening by the other layers, in the continuum model, eV": 0.0}], "the_same_atoms_in_the_clean_stack": [{"atom": "O155", "place": "1.7 Å into the amorphous HfO₂ from interface 1", "bonds_angstrom": {"H191": 0.967, "Hf59": 2.421, "Hf70": 2.424, "Hf53": 2.5}, "iao_charge": -0.85, "O 1s shift, eV": {"HSE06": 1.81, "r²SCAN": 1.82, "PBEsol": 1.6}, "parts_of_PBEsol's_shift_eV": {"initial_state": 1.08, "final_state": 0.52}}, {"atom": "O99", "place": "2.2 Å into the amorphous HfO₂ from interface 1", "bonds_angstrom": {"Hf74": 1.97, "Hf59": 1.977}, "bond_angles_degrees": [133], "iao_charge": -0.75, "O 1s shift, eV": {"HSE06": -0.91, "r²SCAN": -0.86, "PBEsol": -0.84}, "parts_of_PBEsol's_shift_eV": {"initial_state": -0.69, "final_state": -0.15}}], "with_the_defect": [{"charge": "0", "net_spin_moment_mu_B": 1, "hirshfeld_spins_in_dft's_HSE06": {"O99": 0.79}, "Fermi levels at which our DFT code's HSE06 has it lowest of the charges that stayed at the defect, in eV over the valence edge of monolayer MoS₂ where that layer comes nearest, in a gap of 2.12 eV": [0.0, 0.3], "place": "2.0 Å into the amorphous HfO₂ from interface 1", "atoms_with_a_hole": [{"atom": "O155", "which": "0.0 Å from the defect's centre", "place": "2.0 Å into the amorphous HfO₂ from interface 1", "bonds_angstrom": {"Hf59": 2.122, "Hf70": 2.164, "Hf53": 2.295}, "bond_angles_degrees": [100, 113, 136], "iao_charge": -0.87, "O 1s shift, eV": {"HSE06": -0.42, "r²SCAN": -0.42}, "change_eV": {"HSE06": -2.24, "r²SCAN": -2.24}, "size_check_eV": -0.03}, {"atom": "O99", "which": "3.1 Å from the defect's centre", "place": "2.1 Å into the amorphous HfO₂ from interface 1", "bonds_angstrom": {"Hf74": 2.15, "Hf59": 2.156}, "bond_angles_degrees": [132], "iao_charge": -0.47, "size_check_eV": 0.0}], "near_atoms_angstrom": {"O155": [0.0, 0.0, 0.0], "Hf59": [0.56, 1.47, 1.42], "Hf70": [1.6, -1.36, -0.51], "Hf53": [-2.23, -0.2, 0.49], "O120": [-1.49, 1.65, 1.46], "O157": [-1.43, -2.16, 1.13], "O180": [-0.37, -0.13, 2.89], "O126": [1.53, -2.1, 1.33], "O137": [0.17, -2.9, -0.8], "O99": [2.02, 2.29, 0.05], "O128": [3.01, 0.0, -0.67], "O132": [2.16, 0.37, 2.39], "Hf56": [1.38, -1.24, 3.18], "O183": [-3.55, 1.08, -0.34], "O167": [0.25, 3.57, 1.15], "H194": [-2.59, 2.63, -0.73], "O110": [-2.94, -0.26, 2.36]}, "PBEsol's initial-state changes of the near atoms' lines, with no hole, eV": {"O155 1s": -1.32, "Hf59 4f": 0.06, "Hf70 4f": 0.12, "Hf53 4f": -0.03, "O120 1s": 0.17, "O157 1s": -0.04, "O180 1s": 0.07, "O126 1s": -0.1, "O137 1s": -0.05, "O99 1s": 1.42, "O128 1s": 0.35, "O132 1s": -0.01, "Hf56 4f": -0.02, "O183 1s": -0.07, "O167 1s": 0.38, "O110 1s": -0.11}}, {"charge": "−1", "net_spin_moment_mu_B": 0, "Fermi levels at which our DFT code's HSE06 has it lowest of the charges that stayed at the defect, in eV over the valence edge of monolayer MoS₂ where that layer comes nearest, in a gap of 2.12 eV": [0.31, 2.12], "place": "2.0 Å into the amorphous HfO₂ from interface 1", "atoms_with_a_hole": [{"atom": "O155", "which": "0.0 Å from the defect's centre", "place": "2.0 Å into the amorphous HfO₂ from interface 1", "bonds_angstrom": {"Hf70": 2.154, "Hf59": 2.154, "Hf53": 2.31}, "bond_angles_degrees": [102, 113, 135], "iao_charge": -0.88, "O 1s shift, eV": {"HSE06": -0.71, "r²SCAN": -0.67, "PBEsol": -0.68}, "parts_of_PBEsol's_shift_eV": {"initial_state": -0.44, "final_state": -0.24}, "change_eV": {"HSE06": -2.52, "r²SCAN": -2.49, "PBEsol": -2.28}, "parts_of_PBEsol's_change_eV": {"initial_state": -1.52, "final_state": -0.76}, "size_check_eV": 0.0}, {"atom": "O99", "which": "3.1 Å from the defect's centre", "place": "2.1 Å into the amorphous HfO₂ from interface 1", "bonds_angstrom": {"Hf74": 1.958, "Hf59": 1.981}, "bond_angles_degrees": [136], "iao_charge": -0.74, "O 1s shift, eV": {"HSE06": -1.14, "r²SCAN": -1.07, "PBEsol": -1.04}, "parts_of_PBEsol's_shift_eV": {"initial_state": -0.9, "final_state": -0.14}, "change_eV": {"HSE06": -0.23, "r²SCAN": -0.21, "PBEsol": -0.19}, "parts_of_PBEsol's_change_eV": {"initial_state": -0.21, "final_state": 0.02}, "size_check_eV": 0.03}], "near_atoms_angstrom": {"O155": [0.0, 0.0, 0.0], "Hf70": [1.56, -1.41, -0.48], "Hf59": [0.66, 1.59, 1.3], "Hf53": [-2.24, -0.17, 0.53], "O120": [-1.48, 1.63, 1.46], "O157": [-1.47, -2.14, 1.17], "O126": [1.49, -2.11, 1.38], "O137": [0.1, -2.92, -0.76], "O180": [-0.46, -0.17, 2.99], "O99": [2.09, 2.31, 0.13], "O128": [3.06, -0.2, -0.78], "O132": [2.11, 0.39, 2.39], "Hf56": [1.3, -1.21, 3.21], "O183": [-3.59, 1.1, -0.3], "H194": [-2.66, 2.63, -0.67], "S33": [0.28, 1.47, -3.5], "O110": [-2.98, -0.25, 2.39]}, "PBEsol's initial-state changes of the near atoms' lines, with no hole, eV": {"O155 1s": -1.52, "Hf70 4f": -0.22, "Hf59 4f": -0.26, "Hf53 4f": -0.18, "O120 1s": -0.14, "O157 1s": -0.21, "O126 1s": -0.27, "O137 1s": -0.21, "O180 1s": -0.25, "O99 1s": -0.21, "O128 1s": -0.25, "O132 1s": -0.15, "Hf56 4f": -0.17, "O183 1s": -0.25, "S33 2p": -0.2, "O110 1s": -0.28}}], "agreement_of_the_functionals_on_the_changes": {"margin": 0.1, "all methods": {"on_each_atom's_sign": {"agree": 3, "disagree": 0}, "on_each_pair's_order": {"agree": 3, "disagree": 0}}, "r²SCAN against HSE06": {"on_each_atom's_sign": {"agree": 3, "disagree": 0}, "on_each_pair's_order": {"agree": 3, "disagree": 0}, "mean_difference": 0.0167, "mean_absolute_difference_as_percent_of_the_mean_size": 1.0, "mean_absolute_difference_in_changes_between_atoms_as_percent_of_their_mean_size": 1.3}, "PBEsol against HSE06": {"on_each_atom's_sign": {"agree": 2, "disagree": 0}, "on_each_pair's_order": {"agree": 1, "disagree": 0}, "mean_difference": 0.14, "mean_absolute_difference_as_percent_of_the_mean_size": 10.2, "mean_absolute_difference_in_changes_between_atoms_as_percent_of_their_mean_size": 8.7}}, "median minutes for one hole on 32 CPUs, with each functional starting from the last one's orbitals": {"PBEsol": 3.9, "r²SCAN": 6.1, "HSE06": 53.3}, "run_times": ["single points of the ground state in VASP, in PBEsol, then r²SCAN, then HSE06, 3 runs (197 to 198 atoms): 2,656 to 5,099 s each on 32 vCPUs (AMD EPYC, Intel Xeon).", "single points with a core hole in VASP, in PBEsol, then r²SCAN, then HSE06, 8 runs (197 to 198 atoms): 2,754 to 6,201 s each on 32 vCPUs (AMD EPYC, Intel Xeon).", "single points with a core hole in VASP, in PBEsol, then r²SCAN (197 atoms): 905 s on 32 vCPUs (Intel Xeon)."]}